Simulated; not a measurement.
{"formula": "Ba2CuO3", "space_group": "Immm", "property": "barrier to an ion's migration", "of": {"ion": "Ba", "charge": 2, "mechanism": "vacancy", "path": "the easiest"}, "method": {"name": "HSE06 in a supercell, on paths from nudged elastic bands in the learned potential PET-OMat", "program": "The DFT code, with UPET 0.3.1 and ASE 3.30 for the paths", "known_error": "In our tests on 21 barriers of charged defects in insulators, nearly all of them vacancies, HSE06 missed the measured one by 0.16 eV on average and was too low in 17, where r²SCAN missed by 0.13 eV; none of those tests was on a magnet."}, "notes": ["The barrier is the least energy, above the lowest form of one isolated vacancy, at which the hops that were found join into an endless path. The energy to make the vacancy, its binding to other defects, and zero-point motion are left out.", "The supercell has 96 atoms and repeats every 11.2 Å, with the crystal's lattice held. The vacancy is made by removing Ba²⁺, against a uniform background charge, so no polaron goes with it. The lattice is r²SCAN's, and HSE06's own could give another barrier. The potential has no notion of charge, so its own energies may be those of another charge.", "The potential's own values and the size corrections come from structures that the learned potential PET-OMat relaxed and DFT didn't. The potential was trained on PBE, and has no notion of charge.", "Each energy has its own size correction, for the strain between the defect and its periodic copies, which the potential finds in a cell of 288 atoms. By a sum over point charges, the charge's interaction with its copies makes the barrier too high by about 0.6 eV divided by the static permittivity, which wasn't calculated.", "HSE06 samples the supercell's whole zone with one special k-point.", "Fixed settings of the search for hops, unless a run says otherwise: BFGS relaxes the defect's forms to 0.015 eV/Å or for 150 steps, whichever comes first. A band starts with 5 to 9 images between its ends, and has springs of 1 eV/Å² and the improved tangent. FIRE moves it to 0.3 eV/Å or for 25 steps, and then, with its top image climbing and looser limits for the others, to 0.04 eV/Å or for 80 steps. A band that passes a resting place is split there. A top image that hasn't settled is then moved on its own, by BFGS. A hop is given up if its ends relax to other places, if over 0.12 eV/Å is left on its top image, or if an atom jumps over 2.2 Å between images. In a larger cell BFGS relaxes each form and saddle to 0.01 eV/Å or for 110 steps, with a saddle kept from moving along its band. Any band still running 120 minutes into the search is stopped, and so is any relaxation at 180 minutes.", "Fixed settings of DFT's correction of a hop: it takes up to 10 quasi-Newton steps, which start from the potential's force constants and move no atom over 0.2 Å. They end once the next is predicted to change the energy by under 0.02 eV, or 0.06 after the last that is allowed, and that change is added. A saddle whose first forces reach 0.15 eV/Å (rms) is also tested by a step off it, if any step is left. HSE06 takes its own such steps after the semilocal functional's, from that one's geometry and force constants wherever it has settled the cell.", "The remaining notes are on the crystal's structure and ground state.", "r²SCAN can choose the wrong magnetic order, or give one to a crystal that really has none."], "caution": "Some of these results are doubtful; see the notes after them.", "values": {"barrier_eV": 1.38, "path_crosses_the_crystal": "along a", "hops_calculated_in_DFT": [{"between": "two Ba sites", "length_Å": 3.8, "direction": "along a", "saddle_above_the_lowest_form_eV": 1.38}], "neighbours_of_the_moving_ion": {"at_the_limiting_saddle": "4 O at 2.41 to 2.81 Å, 1 more O at 2.97 Å and 2 Cu at 3.26 Å", "nearest_other_atom_there": "Ba at 3.24 Å", "nearest_O_there_had_they_not_moved": "2.11 to 2.82 Å", "nearest_O_when_it_is_on_its_lattice_site": "7 at 2.69 to 2.80 Å"}, "size_correction_in_the_barrier_eV": -0.04, "by_the_learned_potential_alone": {"barrier_eV": 1.73, "energies_along_the_limiting_hop_without_size_correction_eV": [0.0, 0.31, 1.0, 1.57, 1.77, 1.57, 1.0, 0.31, 0.0], "limiting_hop_bows_by_Å": 0.5}}, "structure": {"cell": {"a": 3.802, "b": 4.105, "c": 13.091}, "sites": [["Ba", "4i", 0, 0, 0.3544], ["Cu", "2a", 0, 0, 0], ["O", "2d", 0.5, 0, 0.5], ["O", "4i", 0, 0, 0.1469]], "relaxed_in": "r²SCAN", "starting_structure": "a calculated one from the Materials Project"}, "ground_state": {"method": "r²SCAN", "program": "dft", "energy_above_hull_meV_per_atom": 0, "magnetic_order": "antiferromagnetic"}, "notes_on_the_results": {"notes": ["For comparison, r²SCAN by the DFT code puts the limiting saddle 1.53 eV above the same form of the vacancy, with the same correction for the cell's size, where HSE06 has 1.38.", "The supercell's net moment is 0.0 μB with the vacancy at rest, and 0.0 at the saddle. Each was started from one pattern of spins, and other states of the spins or orbitals, which weren't searched, could shift the barrier.", "On the vacancy as r²SCAN had relaxed it, HSE06 found forces of 0.11 eV/Å (rms), and took 1 step, which moved atoms by up to 0.03 Å. On the saddle as r²SCAN had relaxed it, HSE06 found forces of 0.13 eV/Å (rms), and took 5 steps, which moved atoms by up to 0.20 Å.", "HSE06's barrier was sought only for the easiest path. In the semilocal functional, the easiest path takes 1.53 eV, and joining hops into one network in all three directions takes 1.96 eV, by a calculation that rests partly on structures which only the potential relaxed.", "To the potential this lattice is squeezed, with a mean pressure of 3.0 GPa, which can shift its own values. PET-OMat takes no spins as input, and learned mostly from parallel ones.", "In the supercell the potential has 1.77 eV for the saddle that limits its own easiest path, and on the same structures, with no atom moved, a second potential, MACE-MPA-0, has 1.84 eV.", "The search follows a limited number of forms and hops, and can miss a lower path. Of 7 candidate hops, 4 were followed to a saddle.", "The remaining notes are on the crystal's structure and ground state.", "Without a U, the gap in r²SCAN of a compound with moments on an open d shell can be several times too narrow."]}, "run_times": {"this_property": ["PBEsol+U single point, 2 runs (12 atoms, 20 k-points, spin-polarised): 6 to 9 s each on 4 vCPUs (AMD EPYC).", "PBEsol+U search for the lowest filling of the orbitals (12 atoms, 20 k-points, spin-polarised, light settings): 4 s on 4 vCPUs (AMD EPYC).", "HSE06 single point, 2 runs (12 atoms, 36 k-points, spin-polarised): 2.3 to 3.0 min each on 16 vCPUs (AMD EPYC).", "HSE06 single point, 8 runs (95 atoms, 1 k-point, spin-polarised, charged cell): 16 to 18 min each on 32 vCPUs (AMD EPYC), summing to 2.3 h.", "r²SCAN single point (12 atoms, 36 k-points, spin-polarised): 10 s on 4 vCPUs (AMD EPYC).", "r²SCAN single point, 5 runs (95 atoms, 1 k-point, spin-polarised, charged cell): 26 to 34 s each on 16 vCPUs (AMD EPYC), summing to 2.5 min.", "The learned potential PET-OMat, relaxations and nudged elastic bands for a vacancy's hops (95 atoms, at least 4 paths, minima and saddles relaxed again with 287 atoms): 2.2 min on 16 vCPUs (AMD EPYC).", "The learned potential PET-OMat, finite-difference Hessian to precondition DFT's steps, 2 runs (95 atoms): 69 s to 1.7 min each on 4 vCPUs (AMD EPYC).", "Together these used 76 vCPU-hours."]}}